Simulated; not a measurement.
{"material": "amorphous Si₅₃Al₄₇ oxynitride with 18% N", "family": "silicate glasses and oxynitrides", "design": {"base": "Si", "second": "Al", "second_percent": 47, "third": null, "third_percent": 0, "fourth": null, "fourth_percent": 0, "nitrogen": 18}, "nominal_atomic_percent": {"Al": 17.94, "N": 11.13, "O": 50.69, "Si": 20.23}, "method": "One cell of this glass, which learned potentials quenched from the melt and DFT then relaxed. One cell's values scatter about the glass's. Springs kept the hot anions from pairing. So fast a quench leaves more disorder than a real glass has, and the composition may really crystallise or unmix. VASP then calculated the cells in r²SCAN+rVV10 at one k-point, without spin. A cell counts as relaxed if no force is over 0.15 eV/Å. A learned potential proposes how the ions follow a strain or a field, and directions in which it slides are pinned. That can leave one cell's modulus a fifth too high. The moduli are Voigt's averages, an upper bound. Neighbours are counted within 1.32 times the cation's usual distance to its three nearest anions, and their means are over the cations. The mean bond length averages each kind of bond's median. The formation energy is from the elements' crystals and molecules, whose runs had their own cutoff and k-meshes, with no correction. The electrons' responses are plain r²SCAN's. The spectrum is of independent electrons on a finer mesh, with the empty bands raised by HSE06's shift. Tauc's line is fitted where α is 30,000 to 200,000 per cm, and no gap is given where it ends well below the cells' lowest transitions. The index is at 633 nm, from ε∞ in a finite field, with that spectrum's dispersion.", "check_against_measurements": {"summary": "Against measurements on dense films and bulk glasses of oxides and oxynitrides, this method's mean error, and its root-mean-square error in a change, were: density 1% low and 5% (45 cases); Young's modulus 18% low and 21% (29 cases); index 1% high and 3% (34 cases); dielectric constant κ 3% low and 37% (76 cases); Tauc gap 13% low and 23% (31 cases, and 1 with no value). Over amorphous materials of all sorts, they were 1% high and 2% for 50 bond lengths, and 1% high and 13% for 53 coordination numbers. No formation energy or thermal conductivity was compared.", "properties": {"density": {"bar": "met", "least_change_taken_as_resolved": "12%"}, "Young's modulus": {"bar": "missed, with an error in a change of 21% (23% among films), against a bar of 11% and 64% for predicting no change", "least_change_taken_as_resolved": "26%"}, "refractive index": {"bar": "missed, with an error in a change of 4.1% among films, against a bar of 3.5% and 19% for predicting no change", "least_change_taken_as_resolved": "7%"}, "dielectric constant κ": {"bar": "missed, with an error in a change of 37% (45% among films), against a bar of 15% and 90% for predicting no change", "least_change_taken_as_resolved": "45%"}, "Tauc gap": {"bar": "missed, with an error in a change of 23%, against a bar of 9% and 39% for predicting no change", "least_change_taken_as_resolved": "26%"}, "mean bond length": {"bar": "missed, with an error in a change of 2.7% among films, against a bar of 2% and 22% for predicting no change", "least_change_taken_as_resolved": "4%"}, "mean coordination number": {"bar": "missed, with an error in a change of 13% (15% among films), against a bar of 10% and 69% for predicting no change", "least_change_taken_as_resolved": "17%"}}}, "atoms_in_the_cell": {"Al": 17, "N": 11, "O": 49, "Si": 20}, "density_g_per_cm3": 2.754, "youngs_modulus_gpa": 118.484, "mean_coordination": 4.081, "mean_bond_length_angstrom": 1.723, "formation_energy_ev_per_atom": -2.664, "bulk_modulus_gpa": 87.778, "shear_modulus_gpa": 46.463, "failures": [], "structure_from_the_learned_potential": {"cubic_cell_side_angstrom": 10.591, "positions_angstrom": {"Al": [[2.731, 3.363, 8.49], [3.252, 8.204, 8.599], [7.983, 2.053, 5.768], [3.964, 3.039, 3.468], [0.089, 9.428, 1.276], [8.863, 9.514, 6.498], [2.314, 1.722, 5.704], [8.73, 4.429, 8.274], [6.562, 6.214, 9.605], [5.172, 2.074, 6.254], [5.936, 7.696, 6.437], [7.975, 5.211, 3.043], [1.527, 6.551, 0.734], [5.173, 10.006, 10.305], [6.401, 10.022, 4.789], [4.548, 5.868, 2.55], [1.888, 5.871, 8.428]], "N": [[5.176, 5.757, 0.234], [2.466, 6.888, 9.759], [8.305, 6.909, 9.948], [2.151, 8.541, 4.934], [2.186, 3.007, 4.249], [5.536, 5.875, 5.978], [9.164, 5.932, 7.35], [4.092, 4.158, 2.107], [4.629, 8.307, 9.91], [2.535, 5.693, 5.496], [3.691, 1.047, 6.513]], "O": [[4.142, 0.286, 0.791], [7.567, 1.87, 9.149], [10.244, 1.099, 8.844], [2.327, 1.5, 8.858], [7.303, 8.879, 5.889], [8.874, 9.061, 1.289], [6.81, 7.23, 8.014], [8.456, 5.683, 4.65], [3.605, 9.603, 3.022], [1.292, 0.705, 4.616], [8.523, 0.611, 6.956], [4.763, 3.479, 5.037], [6.964, 9.88, 3.15], [8.507, 0.984, 1.815], [0.748, 5.031, 0.822], [4.865, 0.259, 8.792], [8.418, 6.491, 1.982], [7.014, 4.538, 8.875], [4.554, 1.413, 3.285], [4.12, 7.438, 7.18], [6.731, 10.095, 0.444], [10.563, 2.326, 2.653], [5.371, 2.81, 7.86], [8.834, 1.645, 4.357], [0.067, 4.435, 5.476], [0.054, 6.931, 5.189], [2.551, 9.684, 8.115], [0.829, 2.481, 0.092], [1.165, 4.339, 8.861], [1.484, 7.181, 7.364], [7.145, 3.589, 5.586], [2.262, 1.2, 2.217], [4.289, 7.112, 3.727], [0.899, 10.386, 0.102], [10.198, 9.549, 5.43], [9.178, 8.655, 7.95], [8.31, 3.596, 2.545], [5.768, 3.065, 0.026], [0.105, 7.643, 0.843], [6.428, 1.05, 5.559], [8.927, 2.936, 7.285], [3.414, 5.014, 7.828], [0.548, 9.568, 2.905], [9.431, 3.989, 9.796], [3.378, 3.706, 10.061], [6.192, 5.186, 3.459], [3.138, 6.803, 1.535], [1.983, 3.163, 6.725], [4.976, 9.0, 5.227]], "Si": [[8.864, 1.58, 8.221], [3.964, 6.988, 0.074], [1.311, 1.853, 3.303], [8.985, 7.386, 0.815], [8.504, 7.258, 8.268], [8.947, 2.174, 2.852], [3.747, 8.532, 4.207], [3.965, 5.888, 6.544], [7.636, 10.201, 1.726], [9.64, 5.748, 5.698], [1.554, 7.149, 5.735], [3.728, 0.449, 2.285], [3.46, 0.407, 8.051], [4.549, 4.074, 0.489], [1.666, 4.207, 5.432], [0.955, 1.129, 9.826], [6.365, 2.993, 9.124], [6.057, 4.61, 5.023], [0.345, 3.97, 10.297], [0.85, 9.623, 4.465]]}}, "structure_relaxed_by_dft": {"cubic_cell_side_angstrom": 10.57, "positions_angstrom": {"Al": [[2.741, 3.36, 8.462], [3.235, 8.193, 8.58], [7.969, 2.038, 5.76], [3.964, 3.028, 3.465], [0.096, 9.406, 1.266], [8.847, 9.492, 6.491], [2.295, 1.727, 5.699], [8.717, 4.414, 8.275], [6.551, 6.201, 9.598], [5.172, 2.085, 6.244], [5.919, 7.687, 6.441], [7.946, 5.208, 3.042], [1.527, 6.534, 0.743], [5.169, 9.985, 10.262], [6.387, 10.0, 4.78], [4.547, 5.853, 2.545], [1.87, 5.863, 8.411]], "N": [[5.174, 5.745, 0.249], [2.456, 6.877, 9.743], [8.299, 6.885, 9.935], [2.142, 8.525, 4.907], [2.177, 3.004, 4.237], [5.533, 5.871, 5.975], [9.154, 5.917, 7.346], [4.065, 4.151, 2.11], [4.616, 8.291, 9.887], [2.527, 5.689, 5.474], [3.689, 1.05, 6.479]], "O": [[4.137, 0.297, 0.759], [7.551, 1.861, 9.131], [10.241, 1.091, 8.814], [2.335, 1.503, 8.828], [7.288, 8.859, 5.883], [8.86, 9.046, 1.285], [6.795, 7.22, 8.012], [8.409, 5.655, 4.661], [3.606, 9.573, 2.981], [1.291, 0.707, 4.604], [8.509, 0.608, 6.939], [4.741, 3.484, 5.036], [6.954, 9.851, 3.143], [8.492, 0.987, 1.799], [0.749, 5.012, 0.845], [4.874, 0.248, 8.745], [8.397, 6.495, 2.0], [7.001, 4.525, 8.866], [4.559, 1.406, 3.265], [4.11, 7.439, 7.163], [6.721, 10.066, 0.433], [10.542, 2.332, 2.638], [5.34, 2.809, 7.859], [8.826, 1.643, 4.347], [0.056, 4.422, 5.46], [0.04, 6.915, 5.164], [2.536, 9.672, 8.087], [0.839, 2.46, 0.1], [1.164, 4.326, 8.856], [1.469, 7.17, 7.344], [7.109, 3.562, 5.606], [2.26, 1.192, 2.202], [4.282, 7.092, 3.721], [0.917, 10.346, 0.09], [10.175, 9.532, 5.422], [9.17, 8.642, 7.945], [8.279, 3.596, 2.534], [5.756, 3.046, 0.046], [0.105, 7.622, 0.848], [6.417, 1.044, 5.548], [8.919, 2.933, 7.274], [3.398, 5.013, 7.808], [0.536, 9.568, 2.892], [9.412, 3.968, 9.797], [3.376, 3.703, 10.036], [6.172, 5.174, 3.452], [3.133, 6.784, 1.539], [1.972, 3.169, 6.715], [4.962, 8.991, 5.21]], "Si": [[8.852, 1.573, 8.207], [3.96, 6.976, 0.076], [1.311, 1.853, 3.285], [8.969, 7.372, 0.822], [8.491, 7.246, 8.26], [8.927, 2.175, 2.84], [3.739, 8.52, 4.185], [3.957, 5.888, 6.526], [7.623, 10.18, 1.718], [9.611, 5.733, 5.693], [1.54, 7.139, 5.716], [3.728, 0.447, 2.258], [3.464, 0.406, 8.01], [4.536, 4.06, 0.503], [1.657, 4.206, 5.412], [0.973, 1.117, 9.799], [6.347, 2.984, 9.118], [6.048, 4.607, 5.025], [0.352, 3.951, 10.292], [0.844, 9.609, 4.451]]}}, "run_times": ["melt and quench on the learned potential PET-MAD-S 1.6 (with VASP's single points, to correct its pressure), 6 runs (97 to 102 atoms): 5,335 to 7,979 s each on 4 vCPUs (AMD EPYC).", "r²SCAN+rVV10 relaxation in VASP, 6 runs (97 to 102 atoms): 202 to 482 s each on 16 vCPUs (AMD EPYC, Intel Xeon).", "r²SCAN response to a field in VASP, 4 runs (97 to 102 atoms): 659 to 1,194 s each on 16 vCPUs (AMD EPYC).", "r²SCAN+rVV10 force constants in VASP, 4 runs (97 to 102 atoms): 360 to 800 s each on 16 vCPUs (AMD EPYC, Intel Xeon).", "r²SCAN+rVV10 elastic constants in VASP, 6 runs (97 to 102 atoms): 578 to 1,624 s each on 16 vCPUs (AMD EPYC, Intel Xeon).", "HSE06 levels in VASP, 4 runs (97 to 102 atoms): 79 to 144 s each on 16 vCPUs (AMD EPYC, Intel Xeon).", "r²SCAN optical spectrum in VASP, 4 runs (97 to 102 atoms): 404 to 691 s each on 16 vCPUs (AMD EPYC)."]}